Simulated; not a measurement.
{"subject": "Diffusion of one Rh adatom on Ru(0001)", "series": ["Adatoms on Ru(0001), in which the adatom changes", "Rh adatoms on metals' close-packed faces, in which the substrate's metal changes"], "substrate": "The cell has Ru₆₄ and one adatom, in 10.79 × 10.79 Å at 60°, and is 21.9 Å high. It was cut from the hcp crystal (a = 2.697 Å in r²SCAN+rVV10, and r²SCAN+rVV10's c/a of 1.577), with close-packed rows along x, and its lowest 32 atoms are held. The clean slab was relaxed in each semilocal method, also from one random shake, which found nothing lower by over 0.02 eV. No other reconstruction was tried, whatever the real face does.", "method": {"r²SCAN+rVV10": "Plane-wave PAW in the DFT code, with a cutoff of 450 eV (the middle of a smooth one), 3 × 3 k-points centred on Γ, Gaussian smearing of 0.15 eV extrapolated to zero, and a dipole correction. Spin is collinear, with a free moment. Each site and saddle is converged to 0.03 eV/Å on DFT's own forces, and each saddle's DFT curvature along its path is negative or nearly zero, unless a doubt says otherwise. Forces had an SCF tolerance of 1e-6 eV an atom, which is looser than the default. Each energy had the default, and the program's search for lower electronic states.", "PBEsol": "Converged in the same way at its own lattice constant (-0.2%), with a cutoff of 420 eV. Its points began at r²SCAN+rVV10's, and it had no search of its own for other sites or paths.", "RPBE": "Converged in the same way at its own lattice constant (+1.4%), with a cutoff of 420 eV. Its points began at r²SCAN+rVV10's, and it had no search of its own for other sites or paths.", "search": "The learned potential PET-MAD-S v1.6.0, corrected to this case's 12 r²SCAN+rVV10 points, proposed the structures. From 6 unlike places it found 2 sites and traced 2 paths between sites, and 1 exchange with one surface atom, of which DFT followed the lowest if it came within about 0.6 eV of the hops. Every energy here is DFT's, but which sites a saddle joins, and the stability of each point in other directions, rest on that corrected potential. An exchange that DFT didn't follow can still end far below the adatom's lowest site.", "left_out": "The energies have no zero-point or thermal part, and no spin–orbit coupling. The cell is neutral, and the surface has no defects but those named."}, "known_errors": ["Against 87 measured barriers on flat faces, mostly of metals, r²SCAN+rVV10's median error is 26% (0.08 eV), more often too high than too low, which misses our mark of 20%. Between cases that share an adatom or a substrate and differ by over 0.1 eV, it has the right order in 169 of 186 pairs, with a mean error of 47% of the mean difference. The measurements have errors too, and those of different laboratories sometimes differ severalfold. On the 67 that all three have, the median errors are 25% in r²SCAN+rVV10, 26% in PBEsol and 19% in RPBE.", "Against 26 measured adsorption energies of metal atoms, nearly all on metals, r²SCAN+rVV10's median error is 26% (0.53 eV; always guessing the measured median gives 15%), and it binds too strongly in 21. That misses our mark of 10%.", "A harder search from other starts, begun on another potential, was made for 24 random cases of this sort. It changed none of 31 barriers by over 0.03 eV, and 2 more had a value in only one of the searches. Rearranged structures are only met by chance, and it met one over 0.1 eV below the usual search's lowest in 1 of those cases. In one its lowest site was 1.6 eV (20%) higher.", "In 15 random cases on flat metals, two more layers with a finer k-mesh and more vacuum changed barriers by a mean of 0.01 eV (2% of their mean size) and at most 0.03 eV, and adsorption energies by a mean of 0.04 eV (1% or less of their mean size) and at most 0.14 eV. In 1 case the larger cell gave no barrier. In one more the two cells' lowest sites were unlike structures, 2.8 eV apart.", "In 11 random cases on flat metals, a wider cell changed barriers by a mean of 0.01 eV (3% of their mean size) and at most 0.07 eV, and adsorption energies by a mean of 0.04 eV (1% of their mean size) and at most 0.11 eV. In one more the two cells' lowest sites were unlike structures, 1.1 eV apart."], "meanings": "An adsorption energy is from the clean slab and the free atom, and is negative where the atom binds. A barrier for hopping is the highest saddle on the lowest route that was found from the adatom's lowest site to a copy of it, less that site's energy. A structure counts as rearranged, and not as a site, if an atom of the slab has left its place, or if the adatom lies over 2 Å below where it would touch the slab from above (by covalent radii).", "energies_eV": {"barrier for hopping, in the easiest direction": {"r²SCAN+rVV10": 0.399, "PBEsol": 0.411, "RPBE": 0.367}, "adsorption energy": {"r²SCAN+rVV10": -4.908, "PBEsol": -5.714, "RPBE": -4.373}}, "agreement_between_methods": ["The barrier for hopping spans 0.044 eV among these 3 methods, or 11% of their mean size.", "The adsorption energy spans 1.341 eV among these 3 methods, or 27% of their mean size.", "They agree on the sign of each energy that more than one of them gives."], "rates_per_second": {"about": "At 25, 100, 250 and 400 °C, for crossing one copy of that saddle from the site that its barrier counts from, by transition-state theory with no tunnelling or recrossing. Every method takes r²SCAN+rVV10's prefactors, which treat the adatom alone, on a held slab, as a quantum harmonic oscillator. The prefactors haven't been checked against measurements, and an error of 0.1 eV in a barrier changes a rate 49-fold at 25 °C and 5.6-fold at 400 °C.", "hopping, in the easiest direction": {"prefactor": "3.5e12, 3.5e12, 3.5e12, 3.5e12 (from vibrations of 3.1, 3.1 and 5.9 THz at the site, and 2.8 and 5.8 THz across the saddle)", "r²SCAN+rVV10": "6.4e5, 1.4e7, 5.0e8, 3.6e9", "PBEsol": "4.0e5, 9.9e6, 3.9e8, 2.9e9", "RPBE": "2.2e6, 3.9e7, 1.0e9, 6.3e9", "fastest_over_slowest": "5.5, 3.9, 2.7, 2.1"}}, "routes_in_r²SCAN+rVV10": {"barrier for hopping, in the easiest direction": "Routes of this height span the whole plane. On the corrected potential one of them has 2 moves, of 1.6 and 1.6 Å, and advances by (2.7, 0.0) Å."}, "sites_and_saddles_in_r²SCAN+rVV10": {"lowest site": {"place": "an hcp hollow (above an atom of the second layer)", "nearest_neighbours_A": "3 Ru at 2.43", "height_over_the_clean_slab's_outermost_atom_A": 1.79, "most_displaced_atom_of_the_slab": "Ru, by 0.15 Å", "adatom's_Bader_charge_e": -0.18, "adatom's_Hirshfeld_moment_muB": 0.0, "change_in_the_work_function_eV": -0.36, "atoms_around_the_adatom_A": "Rh 0.00 0.00 0.00; Ru 1.47 -0.85 -1.74; Ru -1.47 -0.85 -1.74; Ru 0.00 1.70 -1.74; Ru 0.00 -3.13 -1.79; Ru 2.71 1.56 -1.79; Ru -2.71 1.56 -1.79; Ru 0.00 0.00 -3.84"}, "saddle of the hop": {"energy_over_the_lowest_site_eV": 0.399, "place": "0.4 Å from a bridge", "nearest_neighbours_A": "2 Ru at 2.41, 1 Ru at 2.72", "height_over_the_clean_slab's_outermost_atom_A": 1.95, "most_displaced_atom_of_the_slab": "Ru, by 0.11 Å", "adatom's_Bader_charge_e": -0.13, "adatom's_Hirshfeld_moment_muB": 0.93, "cell's_moment_muB": 2.11, "change_in_the_work_function_eV": -0.39, "adatom's_rough_share_of_the_motion_along_the_path": 0.94, "atoms_around_the_adatom_A": "Rh 0.00 0.00 0.00; Ru 1.02 1.08 -1.91; Ru -0.43 -1.42 -1.91; Ru -1.70 0.98 -1.89; Ru 2.33 -1.34 -1.92; Ru -0.36 3.34 -1.94; Ru -3.07 -1.35 -1.94; Ru 0.99 -0.57 -4.01"}, "other site 1": {"energy_over_the_lowest_site_eV": 0.359, "place": "an fcc hollow (above no atom of the second layer)", "nearest_neighbours_A": "3 Ru at 2.47", "height_over_the_clean_slab's_outermost_atom_A": 1.93, "most_displaced_atom_of_the_slab": "Ru, by 0.09 Å", "adatom's_Bader_charge_e": -0.14, "adatom's_Hirshfeld_moment_muB": 0.97, "cell's_moment_muB": 2.28, "change_in_the_work_function_eV": -0.38, "atoms_around_the_adatom_A": "Rh 0.00 0.00 0.00; Ru 0.00 -1.62 -1.87; Ru -1.40 0.81 -1.87; Ru 1.40 0.81 -1.87; Ru 2.70 -1.56 -1.92; Ru 0.00 3.12 -1.92; Ru -2.70 -1.56 -1.92"}}, "clean_surface": {"work_function_eV": {"r²SCAN+rVV10": 5.15, "PBEsol": 5.18, "RPBE": 4.85}, "top_layer's_d_band_centre_from_the_Fermi_level_eV": {"r²SCAN+rVV10": {"Ru": -1.57}}}, "free_atom": {"moment_muB": {"r²SCAN+rVV10": 3.0, "PBEsol": 3.0, "RPBE": 3.0}}, "run_times": ["r²SCAN+rVV10 relaxation of a bulk metal in the DFT code (2 atoms): 12 s on 8 vCPUs (AMD EPYC).", "r²SCAN+rVV10 relaxation of a clean slab (64 atoms): 898 s on 16 vCPUs (AMD EPYC).", "search for sites and paths on the learned potential PET-MAD-S v1.6.0 (65 atoms): 155 s on 8 vCPUs (AMD EPYC).", "r²SCAN+rVV10 single points that steer the search in the DFT code, 2 runs (65 atoms): 235 to 470 s each on 16 vCPUs (AMD EPYC, Intel Xeon).", "search for sites and paths on the learned potential PET-MAD-S v1.6.0, corrected to the DFT points so far, 3 runs (65 atoms): 91 to 249 s each on 8 vCPUs (AMD EPYC, Intel Xeon).", "r²SCAN+rVV10 points that settle a minimum, and its search for lower states, in the DFT code, 2 runs (65 atoms): 2,038 to 2,474 s each on 16 vCPUs (Intel Xeon).", "r²SCAN+rVV10 points that settle a saddle, and its search for lower states, in the DFT code (65 atoms): 2,004 s on 16 vCPUs (Intel Xeon).", "r²SCAN+rVV10 single point of a clean slab, with the search for lower states, in the DFT code (64 atoms): 752 s on 16 vCPUs (AMD EPYC).", "r²SCAN+rVV10 states of a free atom in the DFT code (1 atoms): 35 s on 8 vCPUs (AMD EPYC).", "r²SCAN+rVV10 single points for the adatom's vibrations in the DFT code, 2 runs (65 atoms): 184 to 410 s each on 16 vCPUs (AMD EPYC, AMD EPYC 9R45).", "PBEsol relaxation of a bulk metal in the DFT code (2 atoms): 8 s on 8 vCPUs (AMD EPYC).", "PBEsol relaxation of a clean slab, 2 runs (64 atoms): 13 to 207 s each on 16 vCPUs (AMD EPYC).", "PBEsol single point of a clean slab, with the search for lower states, in the DFT code (64 atoms): 151 s on 16 vCPUs (AMD EPYC).", "PBEsol states of a free atom in the DFT code (1 atoms): 15 s on 8 vCPUs (AMD EPYC).", "PBEsol points that settle a minimum, and its search for lower states, in the DFT code (65 atoms): 440 s on 16 vCPUs (AMD EPYC).", "PBEsol points that settle a saddle, and its search for lower states, in the DFT code (65 atoms): 395 s on 16 vCPUs (AMD EPYC).", "RPBE relaxation of a bulk metal in the DFT code (2 atoms): 8 s on 8 vCPUs (AMD EPYC).", "RPBE relaxation of a clean slab, 2 runs (64 atoms): 14 to 187 s each on 16 vCPUs (AMD EPYC).", "RPBE single point of a clean slab, with the search for lower states, in the DFT code (64 atoms): 196 s on 16 vCPUs (AMD EPYC).", "RPBE states of a free atom in the DFT code (1 atoms): 13 s on 8 vCPUs (AMD EPYC).", "RPBE points that settle a minimum, and its search for lower states, in the DFT code (65 atoms): 774 s on 16 vCPUs (Intel Xeon).", "RPBE points that settle a saddle, and its search for lower states, in the DFT code (65 atoms): 492 s on 16 vCPUs (AMD EPYC)."]}